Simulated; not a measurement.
{"series": "Defects on B's site in BAs, at a charge of −1, as scatterers of heat", "what_changes": "the guest", "about": "These values are gathered from the members' own records, and the series may have further members that aren't given here. A pair of members is compared in the methods that have both. The methods disagree on it if two put it in opposite orders, each by more than any stated margin, and it's otherwise too close to tell if one is within that margin. Signs are counted likewise. A percentage is null where the mean size is within the margin. Agreement between methods doesn't show that they're right.", "quantities": [{"quantity": "the thermal resistivity that 1e20 defects per cm³ add at 300 K, in m K/kW", "methods_and_checks": ["Each value is from VASP's force constants in that method, our T-matrix for one defect, and phono3py's Boltzmann equation, with our own sum over the three lowest branches. HSE06 and PBEsol take part of their force constants from r²SCAN, so the three aren't independent. Scattering by free carriers is left out, and for dopants that give them the measured added resistivity is typically four times r²SCAN's. For other impurities r²SCAN's is typically off by a factor of 1.6, either way. Both missed our pass mark of 1.5. Defects nearly always lower the conductivity, so the tally of signs says little here."], "members": [{"member": "Be", "r²SCAN": 2.69, "HSE06": 2.65, "PBEsol": 2.8}, {"member": "Mg", "r²SCAN": 7.46, "HSE06": 7.26, "PBEsol": 7.57}, {"member": "Ti", "note": "In r²SCAN the guest has moved 1.9 Å off the site of the B that it replaces, so it isn't a plain substitution, and is more like an interstitial beside a vacancy.", "r²SCAN": 11.3, "HSE06": 10.6, "PBEsol": 11.0}, {"member": "Fe", "r²SCAN": 7.17, "HSE06": 7.29}, {"member": "Co", "r²SCAN": 5.77, "HSE06": 6.04, "PBEsol": 5.64}, {"member": "Ni", "note": "It's rough in HSE06, for a reason that its own record gives.", "r²SCAN": 11.0, "HSE06": 12.8, "PBEsol": 11.0}, {"member": "Zn", "r²SCAN": 5.97, "HSE06": 5.87, "PBEsol": 5.83}, {"member": "Mo", "r²SCAN": 7.5, "HSE06": 7.33, "PBEsol": 7.44}, {"member": "Hf", "note": "It's rough in HSE06, for a reason that its own record gives. In r²SCAN the guest has moved 2.0 Å off the site of the B that it replaces, so it isn't a plain substitution, and is more like an interstitial beside a vacancy.", "HSE06": 22.1}, {"member": "W", "note": "It's rough in r²SCAN and PBEsol, for a reason that its own record gives. In r²SCAN the guest has moved 2.0 Å off the site of the B that it replaces, so it isn't a plain substitution, and is more like an interstitial beside a vacancy.", "r²SCAN": 16.3, "PBEsol": 16.3}], "agreement": {"all methods": {"on_each_member's_sign": {"agree": 9, "disagree": 0}, "on_each_pair's_order": {"agree": 31, "disagree": 4}}, "HSE06 against r²SCAN": {"on_each_member's_sign": {"agree": 8, "disagree": 0}, "on_each_pair's_order": {"agree": 25, "disagree": 3}, "mean_difference": 0.123, "mean_absolute_difference_as_percent_of_the_mean_size": 5.8, "mean_absolute_difference_in_changes_between_members_as_percent_of_their_mean_size": 22.8}, "PBEsol against r²SCAN": {"on_each_member's_sign": {"agree": 8, "disagree": 0}, "on_each_pair's_order": {"agree": 26, "disagree": 1, "too_close_to_tell": 1}, "mean_difference": -0.0512, "mean_absolute_difference_as_percent_of_the_mean_size": 1.3, "mean_absolute_difference_in_changes_between_members_as_percent_of_their_mean_size": 3.3}}}, {"quantity": "the fall in the conductivity, as a mean over directions, at 300 K with 1e20 defects per cm³, in per cent", "methods_and_checks": ["Each value is from VASP's force constants in that method, our T-matrix for one defect, and phono3py's Boltzmann equation, with our own sum over the three lowest branches. HSE06 and PBEsol take part of their force constants from r²SCAN, so the three aren't independent. Scattering by free carriers is left out, and for dopants that give them the measured added resistivity is typically four times r²SCAN's. For other impurities r²SCAN's is typically off by a factor of 1.6, either way. Both missed our pass mark of 1.5. Defects nearly always lower the conductivity, so the tally of signs says little here."], "members": [{"member": "Be", "r²SCAN": 79.5, "HSE06": 81.1, "PBEsol": 77.7}, {"member": "Mg", "r²SCAN": 91.5, "HSE06": 92.2, "PBEsol": 90.4}, {"member": "Ti", "note": "In r²SCAN the guest has moved 1.9 Å off the site of the B that it replaces, so it isn't a plain substitution, and is more like an interstitial beside a vacancy.", "r²SCAN": 94.2, "HSE06": 94.5, "PBEsol": 93.2}, {"member": "Fe", "r²SCAN": 91.2, "HSE06": 92.2}, {"member": "Co", "r²SCAN": 89.3, "HSE06": 90.7, "PBEsol": 87.6}, {"member": "Ni", "note": "It's rough in HSE06, for a reason that its own record gives.", "r²SCAN": 94.1, "HSE06": 95.4, "PBEsol": 93.2}, {"member": "Zn", "r²SCAN": 89.6, "HSE06": 90.5, "PBEsol": 87.9}, {"member": "Mo", "r²SCAN": 91.6, "HSE06": 92.2, "PBEsol": 90.3}, {"member": "Hf", "note": "It's rough in HSE06, for a reason that its own record gives. In r²SCAN the guest has moved 2.0 Å off the site of the B that it replaces, so it isn't a plain substitution, and is more like an interstitial beside a vacancy.", "HSE06": 97.3}, {"member": "W", "note": "It's rough in r²SCAN and PBEsol, for a reason that its own record gives. In r²SCAN the guest has moved 2.0 Å off the site of the B that it replaces, so it isn't a plain substitution, and is more like an interstitial beside a vacancy.", "r²SCAN": 95.9, "PBEsol": 95.3}], "agreement": {"margin": 1.0, "all methods": {"on_each_member's_sign": {"agree": 9, "disagree": 0}, "on_each_pair's_order": {"agree": 30, "disagree": 0, "too_close_to_tell": 5}}, "HSE06 against r²SCAN": {"on_each_member's_sign": {"agree": 8, "disagree": 0}, "on_each_pair's_order": {"agree": 23, "disagree": 0, "too_close_to_tell": 5}, "mean_difference": 0.975, "mean_absolute_difference_as_percent_of_the_mean_size": 1.1, "mean_absolute_difference_in_changes_between_members_as_percent_of_their_mean_size": 11.3}, "PBEsol against r²SCAN": {"on_each_member's_sign": {"agree": 8, "disagree": 0}, "on_each_pair's_order": {"agree": 25, "disagree": 0, "too_close_to_tell": 3}, "mean_difference": -1.26, "mean_absolute_difference_as_percent_of_the_mean_size": 1.4, "mean_absolute_difference_in_changes_between_members_as_percent_of_their_mean_size": 9.6}}}, {"quantity": "the guest's mean stiffness against being moved alone, as a change in per cent from that of the atom that it replaces", "methods_and_checks": ["Each value is from VASP's force constants in that method, our T-matrix for one defect, and phono3py's Boltzmann equation, with our own sum over the three lowest branches. HSE06 and PBEsol take part of their force constants from r²SCAN, so the three aren't independent. Scattering by free carriers is left out, and for dopants that give them the measured added resistivity is typically four times r²SCAN's. For other impurities r²SCAN's is typically off by a factor of 1.6, either way. Both missed our pass mark of 1.5."], "members": [{"member": "Be", "r²SCAN": -18.0, "HSE06": -18.0, "PBEsol": -17.0}, {"member": "Mg", "r²SCAN": -15.0, "HSE06": -20.0, "PBEsol": -19.0}, {"member": "Ti", "note": "In r²SCAN the guest has moved 1.9 Å off the site of the B that it replaces, so it isn't a plain substitution, and is more like an interstitial beside a vacancy.", "r²SCAN": 14.0, "HSE06": 7.0, "PBEsol": 27.0}, {"member": "Fe", "r²SCAN": -1.0, "HSE06": -6.0}, {"member": "Co", "r²SCAN": 9.0, "HSE06": 2.0, "PBEsol": 11.0}, {"member": "Ni", "note": "It's rough in HSE06, for a reason that its own record gives.", "r²SCAN": -6.0, "HSE06": -12.0, "PBEsol": -6.0}, {"member": "Zn", "r²SCAN": -11.0, "HSE06": -16.0, "PBEsol": -13.0}, {"member": "Mo", "r²SCAN": 61.0, "HSE06": 52.0, "PBEsol": 54.0}, {"member": "Hf", "note": "It's rough in HSE06, for a reason that its own record gives. In r²SCAN the guest has moved 2.0 Å off the site of the B that it replaces, so it isn't a plain substitution, and is more like an interstitial beside a vacancy.", "HSE06": 49.0}, {"member": "W", "note": "It's rough in r²SCAN and PBEsol, for a reason that its own record gives. In r²SCAN the guest has moved 2.0 Å off the site of the B that it replaces, so it isn't a plain substitution, and is more like an interstitial beside a vacancy.", "r²SCAN": 67.0, "PBEsol": 71.0}], "agreement": {"margin": 2.0, "all methods": {"on_each_member's_sign": {"agree": 7, "disagree": 0, "too_close_to_tell": 2}, "on_each_pair's_order": {"agree": 33, "disagree": 0, "too_close_to_tell": 2}}, "HSE06 against r²SCAN": {"on_each_member's_sign": {"agree": 6, "disagree": 0, "too_close_to_tell": 2}, "on_each_pair's_order": {"agree": 26, "disagree": 0, "too_close_to_tell": 2}, "mean_difference": -5.5, "mean_absolute_difference_as_percent_of_the_mean_size": 32.6, "mean_absolute_difference_in_changes_between_members_as_percent_of_their_mean_size": 10.5}, "PBEsol against r²SCAN": {"on_each_member's_sign": {"agree": 8, "disagree": 0}, "on_each_pair's_order": {"agree": 27, "disagree": 0, "too_close_to_tell": 1}, "mean_difference": 0.875, "mean_absolute_difference_as_percent_of_the_mean_size": 16.4, "mean_absolute_difference_in_changes_between_members_as_percent_of_their_mean_size": 18.1}}}]}